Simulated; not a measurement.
{"formula": "Pb3AlF9·H2O", "space_group": "P-1", "property": "band gap under pressure", "method": {"name": "r²SCAN, from cells of slightly less and more volume with the shape and atoms relaxed, at 0 K", "program": "dft", "known_error": "In our tests of r²SCAN on nine mostly stiff crystals without moments, the gap's dE/d ln V was on average 1.0 eV from the measured one and its dE/dP 7 meV per GPa, though a soft crystal's error per GPa can be many times that."}, "notes": ["The slopes leave out spin–orbit coupling, which can change them.", "The remaining notes are on the crystal's structure and ground state.", "The gap of a halide in r²SCAN is typically 25 to 35% too narrow, by our tests.", "With spin–orbit coupling a gap in r²SCAN is usually too narrow, so it needn't be nearer the real one than the gap without."], "caution": "Some of these results are doubtful; see the notes after them.", "values": {"gap_slope_with_pressure_meV_per_GPa": 53.3, "gap_slope_with_log_volume_eV": -2.92, "least_direct_gap_slope_with_log_volume_eV": null, "hydrostatic_bulk_modulus_GPa": 54.7}, "structure": {"cell": {"a": 5.645, "b": 5.87, "c": 12.663, "alpha": 99.12, "beta": 93.82, "gamma": 90.72}, "sites": [["Pb", "2i", 0.1884, 0.3775, 0.1343], ["Pb", "2i", 0.2301, 0.989, 0.3834], ["Pb", "2i", 0.2533, 0.5557, 0.6192], ["Al", "2i", 0.3011, 0.1218, 0.8074], ["O", "2i", 0.1605, 0.7207, 0.0174], ["H", "2i", 0.1, 0.8395, 0.0717], ["H", "2i", 0.3287, 0.7603, 0.0144], ["F", "2i", -0.0036, 0.2595, 0.51], ["F", "2i", 0.0256, 0.9842, 0.8336], ["F", "2i", 0.1292, 0.3775, 0.7919], ["F", "2i", 0.1617, 0.369, 0.3278], ["F", "2i", 0.231, 0.0185, 0.664], ["F", "2i", 0.3687, 0.2184, 0.9474], ["F", "2i", 0.4422, 0.7234, 0.2283], ["F", "2i", 0.4654, 0.8616, 0.8076], ["F", "2i", 0.4956, 0.2506, 0.5033]], "relaxed_in": "r²SCAN", "starting_structure": "a measured one from the Crystallography Open Database"}, "ground_state": {"method": "r²SCAN", "program": "dft", "energy_above_hull_meV_per_atom": 0, "band_gap_eV": 5.32, "band_gap_with_spin_orbit_eV": 4.82, "magnetic_order": "none"}, "notes_on_the_results": {"notes": ["With 2% less and more volume (steps of 0.02 in ln V), and the shape and atoms relaxed, the pressure changes by +1.15 and −1.04 GPa, which is a bulk modulus of 54.7 GPa. Each 1% of volume changes a by 0.38%, b by 0.36% and c by 0.31%, and the angles too.", "The r²SCAN gap changes by +55 meV when squeezed and by −62 meV when stretched, so dE/d ln V is −2.92 eV and dE/dP is 53.3 meV per GPa.", "The least direct gap changes by +8 meV when squeezed and by −38 meV when stretched. Those make no single slope. The squeezed side alone gives a dE/d ln V of −0.42 eV and the stretched side −1.88, and neither counts as a result."]}, "run_times": {"this_property": ["r²SCAN relaxation in a fixed cell, 11 runs (32 atoms, 112 k-points): from 38 s (6 steps) to 4.6 min (9 steps) on 16 vCPUs, summing to 20 min.", "r²SCAN single point with band energies, 3 runs (32 atoms, 24 k-points, bands at 57 k-points): 10 to 31 s each on 16 vCPUs, summing to 61 s.", "Together these used 5.5 vCPU-hours."]}}